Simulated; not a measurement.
{"material": "amorphous Si₃₄Ge₃₃Se₃₃", "family": "infrared chalcogenide glasses", "design": {"base": "Se", "second": "Ge", "second_percent": 33, "third": "Si", "third_percent": 34, "fourth": null, "fourth_percent": 0}, "nominal_atomic_percent": {"Ge": 33.0, "Se": 33.0, "Si": 34.0}, "method": "One cell of this glass, which learned potentials quenched from the melt and DFT then relaxed. One cell's values scatter about the glass's. The melts were cooled under a load, which was chosen to bring six trial glasses near their measured densities. So fast a quench leaves more disorder than a real glass has, and the composition may really crystallise or unmix. VASP then calculated the cells in r²SCAN+rVV10 at one k-point, without spin. A cell counts as relaxed if no force is over 0.15 eV/Å. A learned potential proposes how the ions follow a strain or a field, and directions in which it slides are pinned. That can leave one cell's modulus a fifth too high. The moduli are Voigt's averages, an upper bound. Neighbours are counted within 0.4 Å of the sum of their covalent radii but not across four-membered rings, and their means are over the atoms. The mean bond length averages each kind of bond's median. The formation energy is from the elements' crystals and molecules, whose runs had their own cutoff and k-meshes, with no correction. The electrons' responses are plain r²SCAN's. The spectrum is of independent electrons on a finer mesh, with the empty bands raised by HSE06's shift. Tauc's line is fitted where α is 100,000 to 400,000 per cm. The index is at 1550 nm, from that spectrum alone. The index leaves out the defects' absorption, below the Tauc gap or under 0.25 eV in r²SCAN. A nearly gapless cell's index can be a fifth from the others'.", "check_against_measurements": {"summary": "Against measurements on chalcogenide films and glasses, this method's mean error, and its root-mean-square error in a change, were: density 3% low and 4% (32 cases, and 1 with no value); Young's modulus 14% low and 20% (32 cases); index 7% high and 11% (18 cases); dielectric constant κ 4% high and 24% (8 cases, and 2 with no value); Tauc gap 22% low and 29% (27 cases). Over amorphous materials of all sorts, they were 1% high and 2% for 50 bond lengths, and 1% high and 13% for 53 coordination numbers. Between like materials the Tauc gap did no better than predicting no change. There were too few cases to judge dielectric constant κ. No formation energy or thermal conductivity was compared.", "properties": {"density": {"bar": "met", "least_change_taken_as_resolved": "10%"}, "Young's modulus": {"bar": "missed, with an error in a change of 20%, against a bar of 13% and 44% for predicting no change", "least_change_taken_as_resolved": "22%"}, "refractive index": {"bar": "missed, with an error in a change of 11%, against a bar of 3.5% and 22% for predicting no change", "least_change_taken_as_resolved": "13%"}, "mean bond length": {"bar": "missed, with an error in a change of 2.7% among films, against a bar of 2% and 22% for predicting no change", "least_change_taken_as_resolved": "4%"}, "mean coordination number": {"bar": "missed, with an error in a change of 13% (15% among films), against a bar of 10% and 69% for predicting no change", "least_change_taken_as_resolved": "17%"}}, "failed": {"Tauc gap, between like materials": "an error in a change of 29%, against a bar of 9% and 24% for predicting no change"}}, "atoms_in_the_cell": {"Ge": 33, "Se": 33, "Si": 34}, "density_g_per_cm3": 3.988, "youngs_modulus_gpa": 55.508, "mean_coordination": 3.34, "mean_bond_length_angstrom": 2.398, "formation_energy_ev_per_atom": -0.064, "bulk_modulus_gpa": 34.861, "shear_modulus_gpa": 22.48, "failures": [], "structure_from_the_learned_potential": {"cubic_cell_side_angstrom": 13.599, "positions_angstrom": {"Ge": [[12.076, 1.421, 10.489], [0.374, 7.453, 1.843], [6.361, 12.118, 10.236], [12.677, 0.941, 12.785], [5.127, 10.417, 11.885], [8.794, 0.316, 7.924], [2.503, 3.455, 5.733], [11.433, 12.425, 2.167], [7.081, 2.687, 2.098], [11.4, 1.574, 4.787], [13.242, 8.379, 5.416], [8.573, 11.707, 9.108], [11.138, 5.671, 3.809], [9.747, 7.372, 7.749], [9.595, 4.964, 8.688], [4.469, 13.159, 13.57], [4.877, 10.611, 2.933], [0.015, 5.442, 3.285], [1.394, 3.277, 3.355], [6.652, 12.336, 2.592], [1.047, 0.486, 0.509], [10.869, 7.6, 5.393], [2.244, 2.658, 1.021], [1.897, 11.694, 5.321], [11.035, 12.827, 13.429], [11.238, 3.501, 7.589], [9.683, 1.783, 11.231], [12.265, 11.443, 8.408], [6.988, 12.428, 0.125], [4.232, 2.018, 13.158], [2.79, 10.58, 1.446], [11.308, 10.029, 2.44], [8.924, 0.317, 13.121]], "Se": [[12.375, 7.21, 0.06], [1.614, 4.669, 13.367], [2.045, 7.968, 12.191], [3.522, 1.214, 5.448], [4.773, 4.411, 6.15], [4.009, 5.206, 2.554], [7.033, 0.052, 6.059], [0.731, 10.26, 8.733], [0.775, 6.247, 5.393], [5.623, 7.232, 13.187], [0.971, 4.746, 9.469], [5.519, 0.92, 2.555], [4.679, 12.133, 8.446], [6.015, 7.551, 4.901], [7.423, 4.115, 9.253], [2.797, 1.981, 11.137], [12.082, 3.094, 0.156], [8.72, 6.822, 12.284], [11.136, 5.148, 10.741], [1.082, 0.91, 8.022], [6.159, 0.963, 10.575], [3.301, 8.799, 6.229], [8.011, 10.41, 12.638], [0.224, 10.96, 11.867], [9.265, 1.719, 1.64], [11.488, 11.319, 6.036], [4.799, 8.838, 9.988], [8.457, 3.683, 5.626], [10.896, 8.352, 9.637], [7.513, 8.187, 7.875], [4.175, 5.274, 10.456], [6.801, 3.785, 13.593], [3.283, 12.281, 11.478]], "Si": [[8.819, 5.034, 0.133], [9.069, 5.782, 2.412], [0.092, 1.309, 4.126], [13.395, 9.314, 3.22], [4.1, 7.307, 11.481], [10.75, 3.814, 5.233], [5.928, 8.416, 2.788], [7.543, 4.471, 3.666], [11.163, 9.143, 0.221], [1.861, 11.988, 13.242], [9.658, 9.075, 3.885], [1.226, 9.796, 6.572], [1.47, 0.371, 5.8], [8.301, 12.637, 4.361], [0.067, 13.194, 2.513], [9.276, 10.772, 5.427], [10.623, 10.612, 9.954], [8.21, 8.027, 2.309], [8.924, 8.595, 0.151], [10.923, 1.141, 7.105], [10.328, 3.723, 12.472], [11.541, 10.854, 12.223], [2.321, 4.166, 11.256], [2.411, 8.233, 0.838], [7.97, 1.897, 9.59], [5.481, 5.409, 4.3], [7.862, 10.366, 7.255], [5.878, 11.536, 6.677], [12.56, 0.208, 8.479], [4.401, 7.197, 1.489], [1.178, 11.209, 3.108], [4.111, 10.774, 5.256], [12.586, 3.64, 9.6], [10.002, 0.291, 3.368]]}}, "structure_relaxed_by_dft": {"cubic_cell_side_angstrom": 13.537, "positions_angstrom": {"Ge": [[12.083, 1.39, 10.457], [0.407, 7.377, 1.847], [6.276, 12.097, 10.16], [12.66, 0.919, 12.775], [5.042, 10.475, 11.843], [8.76, 0.333, 7.886], [2.501, 3.403, 5.731], [11.384, 12.336, 2.18], [7.049, 2.674, 2.081], [11.359, 1.549, 4.755], [13.181, 8.264, 5.411], [8.502, 11.692, 9.066], [11.092, 5.631, 3.741], [9.711, 7.339, 7.72], [9.573, 4.945, 8.647], [4.206, 13.309, 0.065], [4.873, 10.565, 2.895], [0.039, 5.36, 3.267], [1.445, 3.234, 3.333], [6.641, 12.283, 2.525], [1.126, 0.472, 0.556], [10.815, 7.541, 5.365], [2.361, 2.678, 0.978], [1.875, 11.59, 5.325], [10.975, 12.752, 13.374], [11.2, 3.486, 7.533], [9.682, 1.765, 11.188], [12.189, 11.324, 8.349], [6.801, 12.425, 0.044], [4.337, 2.213, 12.912], [2.809, 10.519, 1.417], [11.267, 9.942, 2.437], [8.859, 0.291, 13.06]], "Se": [[12.29, 7.113, 0.092], [1.623, 4.72, 13.294], [2.064, 8.039, 12.113], [3.524, 1.141, 5.432], [4.752, 4.395, 6.19], [3.963, 5.195, 2.625], [6.963, 0.101, 6.032], [0.687, 10.069, 8.709], [0.69, 6.098, 5.459], [5.604, 7.173, 13.11], [0.958, 4.781, 9.353], [5.492, 0.941, 2.66], [4.594, 12.071, 8.379], [6.097, 7.527, 4.913], [7.416, 4.131, 9.259], [2.648, 2.005, 11.07], [12.091, 3.102, 0.183], [8.712, 6.808, 12.176], [11.15, 5.132, 10.699], [1.106, 0.838, 8.039], [6.114, 1.006, 10.56], [3.301, 8.674, 6.136], [7.946, 10.381, 12.534], [0.17, 10.966, 11.719], [9.241, 1.72, 1.621], [11.467, 11.224, 5.947], [4.782, 8.872, 9.92], [8.387, 3.661, 5.605], [10.744, 8.296, 9.722], [7.472, 8.164, 7.962], [4.12, 5.318, 10.297], [6.8, 3.826, 13.52], [3.221, 12.317, 11.418]], "Si": [[8.812, 5.048, 0.12], [9.046, 5.764, 2.382], [0.118, 1.281, 4.116], [13.353, 9.221, 3.229], [4.097, 7.315, 11.391], [10.673, 3.793, 5.18], [5.902, 8.364, 2.783], [7.508, 4.457, 3.628], [11.115, 9.071, 0.205], [1.828, 11.905, 13.18], [9.582, 9.024, 3.881], [1.231, 9.671, 6.549], [1.46, 0.329, 5.807], [8.241, 12.584, 4.345], [0.091, 13.095, 2.522], [9.219, 10.725, 5.41], [10.537, 10.565, 9.918], [8.164, 7.999, 2.277], [8.869, 8.582, 0.118], [10.892, 1.121, 7.079], [10.334, 3.713, 12.428], [11.488, 10.788, 12.16], [2.293, 4.207, 11.167], [2.421, 8.182, 0.831], [7.942, 1.9, 9.562], [5.474, 5.392, 4.336], [7.796, 10.308, 7.228], [5.838, 11.504, 6.632], [12.52, 0.145, 8.452], [4.394, 7.128, 1.475], [1.195, 11.103, 3.099], [4.099, 10.687, 5.211], [12.569, 3.609, 9.544], [9.94, 0.275, 3.354]]}}, "run_times": ["melt and quench on a learned NEP in LAMMPS, and an anneal on PET-MAD-S 1.6, 6 runs (100 atoms): 849 to 1,333 s each on 4 vCPUs (AMD EPYC, Intel Xeon).", "r²SCAN+rVV10 relaxation in VASP, 6 runs (100 atoms): 274 to 587 s each on 16 vCPUs (AMD EPYC, Intel Xeon).", "r²SCAN response to a field in VASP, 4 runs (100 atoms): 1,047 to 2,305 s each on 16 vCPUs (AMD EPYC, Intel Xeon).", "r²SCAN+rVV10 force constants in VASP, 4 runs (100 atoms): 359 to 502 s each on 16 vCPUs (AMD EPYC, Intel Xeon).", "r²SCAN+rVV10 elastic constants in VASP, 6 runs (100 atoms): 547 to 1,816 s each on 16 vCPUs (AMD EPYC, Intel Xeon).", "HSE06 levels in VASP, 4 runs (100 atoms): 118 to 174 s each on 16 vCPUs (AMD EPYC).", "r²SCAN optical spectrum in VASP, 4 runs (100 atoms): 306 to 926 s each on 16 vCPUs (AMD EPYC, Intel Xeon)."]}